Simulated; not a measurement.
{"formula": "Rb5NpS6", "space_group": "C2/m", "property": "refractive index and optical absorption", "method": {"name": "r²SCAN+rVV10 by independent particles, moved to HSE06's gap, without excitons, local fields, phonons or spin–orbit coupling", "program": "dft", "known_error": "In our tests on 54 crystals with direct gaps over 1.2 eV, it missed the refractive index measured below the gap by 3% on average, while Abbe numbers were about a quarter too high, and absorption near the edge was often only half the measured."}, "notes": ["The onsets share the error of HSE06's gap. In our three tests on gaps that end in an empty f level, HSE06 without spin–orbit coupling lay 0 to 1.1 eV above the measured optical gap.", "Coordinates of k are in the reciprocal axes of the conventional cell.", "The remaining notes are on the crystal's structure and ground state.", "With spin–orbit coupling a gap in r²SCAN+rVV10 is usually too narrow, so it needn't be nearer the real one than the gap without."], "caution": "Some of these results are doubtful; see the notes after them.", "values": {"refractive_index_at_long_wavelengths": 2.15, "electronic_permittivity": 4.63, "refractive_index_at_589_nm": 2.6, "refractive_index_at_589_nm_by_polarisation": {"at 29° from a": 2.58, "along b": 2.6, "at 49° from c": 2.63}, "birefringence_at_long_wavelengths": 0.018, "birefringence_at_589_nm": 0.046, "abbe_number": null, "onset_of_direct_absorption_at_1_per_μm_eV": 2.3, "onset_above_band_gap_eV": 0.47, "onset_of_direct_absorption_at_10_per_μm_eV": 2.34, "direct_absorption_at_589_nm_per_μm": 0.11, "efficiency_of_an_ideal_solar_cell_0.5_μm_thick_by_direct_absorption_percent": 14.3}, "structure": {"cell": {"a": 7.913, "b": 13.426, "c": 7.643, "beta": 110.26}, "sites": [["Rb", "2a", 0, 0, 0], ["Rb", "4g", 0, 0.3208, 0], ["Rb", "4h", 0, 0.1637, 0.5], ["Np", "2d", 0, 0.5, 0.5], ["S", "4i", 0.3131, 0, 0.7049], ["S", "8j", 0.1992, 0.3671, 0.7025]], "relaxed_in": "r²SCAN+rVV10", "starting_structure": "a calculated one from the Alexandria database"}, "ground_state": {"method": "r²SCAN+rVV10", "program": "dft", "energy_above_hull_meV_per_atom": 118, "magnetic_order": "none"}, "notes_on_the_results": {"notes": ["Every transition is moved up by 1.26 eV, which makes the least direct gap 1.83 eV, as in HSE06. That is also its band gap.", "The transition across r²SCAN+rVV10's least direct gap, at the zone-boundary point k = (0.5, 0.5, −0.5), is forbidden or nearly so: its Kane energy 2|p|²/m is under 0.01 eV. No transition at that point up to 3.0 eV higher has a mean Kane energy of 1 eV.", "Direct absorption that is under 1 per μm, but can still matter in a thick piece, begins at the least direct gap of 1.83 eV.", "The polarisations' onsets lie close together: their spread, from where one reaches 1 per μm to where all do, is 0.01 eV.", "Up to 9 eV, the mean ε₂, smoothed by 0.1 eV, has 5 peaks, of which the lowest in energy and the most prominent are 7.2 at 2.5 eV, 3.5 at 3.3 eV, 3.8 at 4.4 eV and 9.0 at 5.3 eV.", "Light of 589 nm lies above the direct gap, so the index there is the real part of a complex one, which we haven't tested and which can change fast with the wavelength. The mean index doesn't rise from 656 nm to 486, where it is 2.44 and 1.79, so it has no Abbe number.", "Sunlight (AM1.5G) offers 19.0 mA/cm² above the band gap of 1.83 eV, of which a film 500 nm thick on a mirror, with no reflection at its front, absorbs 10.3. With only the radiative loss of a perfect absorber with that gap, a film's efficiency would be 14.3%. That is as uncertain as the absorption near the edge.", "The shift exceeds the gap that it corrects, so the strength of the absorption near the edge is uncertain. With an empty 5f shell, the real absorption can begin far under HSE06's gap. UO₃'s begins about 1 eV under it (Wei et al., Chem. Sci. 16, 6744, 2025), and uranyl salts absorb from 2.5 eV (Skrodzki et al., Sci. Rep. 8, 11629, 2018), though our HSE06 gives UO₂F₂ a gap of 5.0 eV. If p, d or f levels of Np form a band edge, spin–orbit coupling mixes them, which can brighten a weak or forbidden transition, though not one that parity forbids. r²SCAN+rVV10 misplaces the f levels of Np, so the transitions from or to them are unreliable.", "Spin–orbit coupling, which is left out, narrows the least direct gap by 0.31 eV, and may move the onsets by as much. The absorption at 589 nm could then be much stronger. A solar cell's efficiency could be far from this one.", "The remaining notes are on the crystal's structure and ground state.", "At its size, the gap in r²SCAN+rVV10 is typically 20 to 40% too narrow, by our tests, and can be under half the real one."]}, "run_times": {"this_property": ["HSE06 single point with band energies (12 atoms, 36 k-points, bands at 4 k-points): 4.2 min on 16 vCPUs (Intel Xeon).", "r²SCAN+rVV10 single point with independent-particle optics, 2 runs (12 atoms, 100 k-points): 27 s (1 k-point for the optics, 32 empty bands) and 4.2 min (79 empty bands, k·p interpolation between the k-points) on 16 vCPUs (Intel Xeon).", "Together these used 2.4 vCPU-hours."]}}